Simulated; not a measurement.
{"step": "SiH2Cl2* → SiH2Cl* + Cl*", "face": "Ir(111)", "about": "Part of a network of reactions for the thermal atomic layer deposition of Ir on itself. The slab was cut from the crystal at rev-vdW-DF2's lattice (a = 3.859 Å), and is 11.1 Å thick, with its lowest 67% of atoms held. In rev-vdW-DF2's tests of this slab with Cl, CO and an adatom, a finer k-mesh than the energies' moved an energy of adsorption by up to 0.02 eV (1.0%), a wider cell (where the site was the same) by 0.05 eV (2.3%), and more held layers by 0.06 eV (2.9%), where the percentages are of those energies' mean size.", "method": "Plane-wave PAW DFT in our DFT code. rev-vdW-DF2 made the structures and vibrations, from starts that learned potentials proposed, and r²SCAN+rVV10, optB88-vdW and RPBE are single points on those structures. optB88-vdW is close kin to rev-vdW-DF2, so their agreement shows little, and RPBE has no dispersion, so it binds large fragments too weakly. A star marks what is adsorbed. Each fragment is alone in its cell on a clean face, where a film that grows is crowded and rough. Energies are electronic, with no zero-point energy unless they say so. The slab is Ir96, with its lowest 64 atoms held, in a cell of 1.03 nm² by 30 Å, with a dipole correction. Its k-mesh is 2×2 shifted for structures and 3×3 shifted for energies, which are extrapolated from a Gaussian smearing of 0.2 eV. Each energy had a search for lower electronic states. rev-vdW-DF2's also tested for a magnet, and the other methods have spin only where it found one. Wavenumbers are with the slab held still, so by the reduced mass the stretch of a bond to one of its atoms is too low, by up to about half where that atom is much the lighter. Reactants and products are each at their lowest found, and apart, from runs that aren't among those timed here. For a metal complex that any cycle doses, a whole silane, H2, O2, O3 and N2O, that is only among the forms in which it lands from the gas. Free molecules and solids were relaxed in rev-vdW-DF2 too, in cells and meshes of their own, and each method has one cutoff for them and the slab. Atoms count as bonded within 1.22 times the sum of their covalent radii plus 0.1 Å, and hollows of different stacking aren't told apart.", "search": "The learned potential PET-MAD began 36 scans and 80 guesses with the bonds half made, and refined the lowest. Another learned potential climbed from 32 copies of the lowest tops. DFT tried 2 of the lowest paths, and a lower one may exist. Moves between sites and conformers are taken to be faster than the step. One calculator jumped between all these structures, which is the likely cause of any warning on its trajectory's energy.", "known_errors": ["Against 15 barriers of small molecules on Ru, Rh, Ir and NiAl, derived from measurements (three are those of functionals that match molecular beams, one of them RPBE), the mean absolute error was 0.41 eV (46% of the mean size) in rev-vdW-DF2, 0.50 (55%) in r²SCAN+rVV10, 0.35 (39%) in optB88-vdW and 0.16 (18%) in RPBE. On average rev-vdW-DF2 put the 7 from the gas 0.56 eV (77%) too low, the 5 splittings on the surface 0.29 eV (31%) too low and the 3 recombinations 0.28 eV (22%) too high. In rev-vdW-DF2, 29 differences between them of over 0.2 eV (0.87 on average) were 58% off, and 86% had the right sign. So rev-vdW-DF2 missed our pass mark (0.2 eV and 25%, with differences under 50% off and 85% right in sign). RPBE met it. Trends between faces are barely tested. No measured case had a halogen, a precursor or a large ligand, or was on Mo or a silicide.", "A random 162 steps were searched again on PET-MAD alone, about three times as hard and from another seed. In rev-vdW-DF2 its top was over 0.1 eV lower (about 14% of a typical barrier) in 24, and that much higher in 11. Only 10 of the lower ones were converged saddles that lead to the products, and those were at most 0.5 eV lower.", "As a test of the program alone, VASP made r²SCAN+rVV10 single points on the same structures for 1099 steps of smaller fragments without spin. Its barriers differed from our DFT code's by a mean 0.004 eV (0.6% of their mean size), and by at most 0.03."], "outcome": "On the lowest proposed path DFT couldn't converge this step's saddle, so the barrier is only an estimate, which may be too high or too low. The top is no stationary point: DFT relaxed it with its reacting coordinates held where PET-MAD's path was highest, and with springs on any other bond within the adsorbate that was about to part. Its distances from the slab were held too, as a first relaxation slid away from that point or was otherwise unsound. ", "in_rev-vdW-DF2": {"apart": {"Cl*": "Cl to 3 Ir", "SiH2Cl*": "Si to 1 Ir; Cl to 1 Ir"}, "at_the_top": {"bonds_to_the_slab_Å": {"Cl5–Ir(s)": [2.49]}, "own_bonds_Å": {"Cl1–Si2": 2.04, "Si2–H3": 1.48, "Si2–H4": 1.48, "Si2–Cl5": 2.23}, "bader_charge_e": 0.09, "bader_charges_e": {"Cl1": -0.73, "Si2": 2.66, "H3": -0.61, "H4": -0.62, "Cl5": -0.61}, "work_function_eV": {"clean": 5.75, "with_it": 4.75}, "d_band_centre_of_the_bonded_atoms_when_clean_eV": -2.13, "largest_move_of_a_slab_atom_Å": 0.08, "wavenumbers_cm-1": "22 39 52 62 97 157 178 330 506 546 651 767 865 2190 2228", "structure_Å": "Cl1 0.00 0.00 3.53; Si2 -1.22 -1.63 3.64; H3 -2.51 -1.39 2.97; H4 -1.26 -2.13 5.03; Cl5 -0.30 -3.35 2.56; Ir(s) -0.43 -3.18 0.08"}}, "notes": ["SiH2Cl2* has no energy, as it relaxed to SiHCl2* + H*."], "doubts": ["Some of these results are doubtful; see the notes after them."], "notes_on_the_results": {"doubts": ["On PET-MAD the molecule broke as it landed in 98 of 112 tries, so it probably also has a faster way to split than this one."]}, "run_times": ["a search for a fragment's poses with the learned potential PET-MAD (101 atoms): 853 s on 16 vCPUs (Intel Xeon).", "a search for a step's saddles with the learned potential PET-MAD (101 atoms): 2,978 s on 16 vCPUs (AMD EPYC).", "rev-vdW-DF2 search for a saddle and its ends in our DFT code, with the learned potential PET-MAD choosing the steps (101 atoms): 1,127 s on 16 vCPUs (AMD EPYC).", "rev-vdW-DF2 relaxation of a slab in our DFT code (96 atoms): 58 s on 16 vCPUs (AMD EPYC).", "rev-vdW-DF2 single point on a slab in our DFT code, with a search for lower electronic states, 3 runs (96 to 101 atoms): 37 to 524 s each on 16 vCPUs (AMD EPYC).", "r²SCAN+rVV10 single point on a slab in our DFT code, with a search for lower electronic states, 2 runs (96 to 101 atoms): 276 to 293 s each on 16 vCPUs (AMD EPYC).", "optB88-vdW single point on a slab in our DFT code, with a search for lower electronic states, 2 runs (96 to 101 atoms): 70 to 71 s each on 16 vCPUs (AMD EPYC).", "RPBE single point on a slab in our DFT code, with a search for lower electronic states, 2 runs (96 to 101 atoms): 51 to 52 s each on 16 vCPUs (AMD EPYC).", "searches for saddles and their ends with a learned potential, and not DFT (101 atoms): 9 s on one shared H100.", "rev-vdW-DF2 relaxation of a held top in our DFT code, with the learned potential PET-MAD choosing the steps (101 atoms): 148 s on 16 vCPUs (Intel Xeon).", "rev-vdW-DF2 force constants of an adsorbate by finite differences in our DFT code (101 atoms): 1,991 s on 16 vCPUs (Intel Xeon)."]}